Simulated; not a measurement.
{"formula": "TlBiCl4", "space_group": "C2/c", "property": "relaxed structure and formation energy", "method": {"name": "r²SCAN+rVV10", "program": "dft"}, "notes": ["A learned potential took the relaxation's first steps, and DFT finished it. No distortion of lower symmetry was looked for, except any that an order of spins or orbitals brings, so the crystal may be unstable against one.", "The values with spin–orbit coupling rest on a further run, with no atom moved. All the others leave it out. In our tests on four compounds of Pb, formation energies lay 0.12 eV per atom below measured enthalpies on average without the coupling, and 0.03 below with it.", "The hull is built from a list of measured and predicted phases of these elements, in the same method. Most of those were relaxed by a learned potential and then loosely by DFT, which in a few left the potential's cell as it was.", "Without spin–orbit coupling, which lowers free atoms of Tl, Pb, Bi and Po, the cohesive energy is too high.", "A label such as Cl1 counts that element's sites, in the structure's order.", "The formation energy is relative to hcp Tl, rhombohedral Bi and Cl₂ molecules.", "Our list of phases has no other structure of this formula, so none was compared.", "Without spin–orbit coupling, the gap in r²SCAN+rVV10 of a compound of Pb, Bi or Po can be far wider than the real one, as it is in PbTe and Bi₂Te₃.", "With spin–orbit coupling a gap in r²SCAN+rVV10 is usually too narrow, so it needn't be nearer the real one than the gap without."], "caution": "Some of these results are doubtful; see the notes after them.", "values": {"formation_energy_eV_per_atom": -1.197, "energy_above_hull_meV_per_atom": 64, "cohesive_energy_eV_per_atom": 2.89, "band_gap_eV": 3.5, "gap_is_direct": false, "least_direct_gap_eV": 3.7, "density_g_per_cm3": 4.73, "volume_Å3_per_atom": 32.49, "magnetic_order": "none", "formation_energy_with_spin_orbit_eV_per_atom": -1.094, "band_gap_with_spin_orbit_eV": 2.72, "least_direct_gap_with_spin_orbit_eV": 2.92, "dimensions_of_bonding": 3, "is_polar": false, "nearest_neighbours_Å": {"Bi–Cl": 2.61, "Tl–Cl": 3.16}, "neighbours": {"Tl": "8 Cl at 3.16 to 3.61 Å", "Bi": "6 Cl (2 at 2.61, 2 at 2.72 and 2 at 2.88 Å) [BiCl₆ octahedron, uneven bonds, angles 76 to 103°]", "Cl1": "2 Bi at 2.72 and 2.88 Å and 1 Tl at 3.16 Å", "Cl2": "1 Bi at 2.61 Å and 3 Tl (1 at 3.23, 1 at 3.46 and 1 at 3.61 Å)"}, "lowest_mixture_of_other_formulas": [{"formula": "Tl2BiCl5", "space_group": "Pnma", "share_of_atoms": 0.667, "formation_energy_eV_per_atom": -1.276, "structure_is_from": "Alexandria"}, {"formula": "BiCl3", "space_group": "Cmc2_1", "share_of_atoms": 0.333, "formation_energy_eV_per_atom": -1.23, "structure_is_from": "our own calculations"}], "energy_above_that_mixture_meV_per_atom": 64}, "structure": {"cell": {"a": 7.14, "b": 18.545, "c": 6.088, "beta": 104.69}, "sites": [["Tl", "4e", 0, 0.1849, 0.25], ["Bi", "4e", 0, 0.4268, 0.25], ["Cl", "8f", 0.2249, 0.451, 0.6758], ["Cl", "8f", 0.2413, 0.3276, 0.1872]], "relaxed_in": "r²SCAN+rVV10", "before_relaxation": {"source": "a calculated one from the Open Quantum Materials Database", "space_group": "C2/c", "cell": {"a": 8.787, "b": 17.246, "c": 7.036, "beta": 117.85}, "sites": [["Tl", "4e", 0, 0.1756, 0.25], ["Bi", "4e", 0, 0.4325, 0.25], ["Cl", "8f", 0.1967, 0.4449, 0.6894], ["Cl", "8f", 0.2115, 0.3267, 0.2409]]}}, "notes_on_the_results": {"notes": ["The crystal's relaxation moved far from the starting structure.", "Through its 8 Cl, Tl shares edges with 6 Tl and 3 Bi, and corners with 4 Bi. Through its 6 Cl, Bi shares edges with 3 Tl and 2 Bi, and corners with 4 Tl.", "No moments survive from a start with parallel spins.", "The band gap is indirect, from Γ to a point near k = (0.38, 1, 0.05). The least direct gap lies at a point near k = (0.52, 0, −0.05). Here k is in the reciprocal axes of the conventional cell."], "on_the_method": {"known_error": "On compounds with a large volume per atom in our tests, it missed measured formation enthalpies by 0.06 eV per atom and volumes by 1.7% on average. Its competing phases and elements may have used any of our builds. Put on one zero, their energies agreed within 0.13 meV per atom in nine of ten, but about one magnetic run in fifty ended in another state."}}, "run_times": {"relaxation_and_ground_state": ["The learned potential PET-MAD, first guess at the structure, which DFT may not use (12 atoms): 11 s on 4 vCPUs (AMD EPYC).", "r²SCAN+rVV10 single point, 2 runs (12 atoms): 4 s (20 k-points) and 18 s (24 k-points, spin-polarised) on 4 vCPUs.", "r²SCAN+rVV10 relaxation, 3 runs (12 atoms): from 9 s (32 k-points, 3 steps) to 38 s (24 k-points, 11 steps) on 4 vCPUs, summing to 73 s.", "r²SCAN+rVV10 single point with band energies, 2 runs (12 atoms, 32 k-points): 9 s (bands at 30 k-points) and 41 s (bands at 81 k-points) on 4 vCPUs.", "r²SCAN+rVV10+SOC single point with band energies, 2 runs (12 atoms, 20 k-points): 10 s (bands at 12 k-points) and 14 s (with a search for the band edges over many further k-points) on 16 vCPUs (Intel Xeon).", "Together these used 17 vCPU-minutes."]}}